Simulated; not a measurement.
{"formula": "EuLuCuS3", "space_group": "Cmcm", "property": "refractive index and optical absorption", "method": {"name": "r²SCAN by independent particles, moved to HSE06's gap, without excitons, local fields, phonons or spin–orbit coupling", "program": "dft", "known_error": "We have no test on magnets, and in our tests on 54 other crystals with direct gaps over 1.2 eV, it missed the refractive index measured below the gap by 3% on average."}, "notes": ["The onsets share the error of HSE06's gap. In our tests on three rock-salt chalcogenides of divalent europium, HSE06's gap was 1 to 1.5 eV narrower than the measured one, and we have no test on its other compounds.", "Coordinates of k are in the reciprocal axes of the conventional cell.", "The remaining notes are on the crystal's structure and ground state.", "r²SCAN can make the volume of a compound of divalent Eu 5% too small.", "r²SCAN puts europium's filled 4f states too high, so the real gap may be much wider than r²SCAN's.", "r²SCAN can choose the wrong magnetic order, or give one to a crystal that really has none."], "caution": "Some of these results are doubtful; see the notes after them.", "values": {"refractive_index_at_long_wavelengths": 2.62, "electronic_permittivity": 6.84, "refractive_index_at_589_nm": 2.53, "refractive_index_at_589_nm_by_polarisation": {"along a": 2.53, "along b": 2.52, "along c": 2.55}, "birefringence_at_long_wavelengths": 0.172, "birefringence_at_589_nm": 0.026, "abbe_number": null, "onset_of_direct_absorption_at_1_per_μm_eV": 1.59, "onset_above_band_gap_eV": 0.07, "onset_of_direct_absorption_at_10_per_μm_eV": 1.71, "direct_absorption_at_589_nm_per_μm": 9.3, "efficiency_of_an_ideal_solar_cell_0.5_μm_thick_by_direct_absorption_percent": 29.0}, "structure": {"cell": {"a": 3.863, "b": 12.779, "c": 9.981}, "sites": [["Eu", "4c", 0, 0.2504, 0.25], ["Lu", "4a", 0, 0, 0], ["Cu", "4c", 0, 0.5269, 0.25], ["S", "4c", 0, 0.9225, 0.25], ["S", "8f", 0, 0.3631, 0.5664]], "relaxed_in": "r²SCAN", "starting_structure": "a calculated one from the Materials Project"}, "ground_state": {"method": "r²SCAN", "program": "dft", "energy_above_hull_meV_per_atom": 0, "magnetic_order": "ferromagnetic", "kind_of_order_is_decided_in_this_method": false}, "notes_on_the_results": {"notes": ["Every transition is moved up by 1.37 eV, which makes the least direct gap 1.59 eV, as in HSE06. The band gap in HSE06 is 1.53 eV, and without phonons nothing is absorbed between the two.", "The transition across r²SCAN's least direct gap, at the zone-boundary point k = (0, 1, 0), is weak: its Kane energy 2|p|²/m is 0.07 eV, as a mean over polarisations (0.20 along a, 0.00 along b and 0.00 along c). That is summed over the 4 transitions within about 0.03 eV of the lowest. No transition at that point up to 3.0 eV higher has a mean Kane energy of 1 eV.", "The polarisations' onsets lie close together: their spread, from where one reaches 1 per μm to where all do, is 0.07 eV.", "Up to 9 eV, the mean ε₂, smoothed by 0.1 eV, has peaks of 3.0 at 1.8 eV and 11 at 5.4 eV.", "Light of 589 nm lies above the direct gap, so the index there is the real part of a complex one, which we haven't tested and which can change fast with the wavelength. The mean index doesn't rise from 656 nm to 486, where it is 2.71 and 2.54, so it has no Abbe number.", "Sunlight (AM1.5G) offers 28.1 mA/cm² above the band gap of 1.53 eV, of which a film 500 nm thick on a mirror, with no reflection at its front, absorbs 25.7 by direct transitions. With only the radiative loss of a perfect absorber with that gap, a film's efficiency would be 29.0%. That is as uncertain as the absorption near the edge.", "The shift exceeds the gap that it corrects, so the strength of the absorption near the edge is uncertain. Where that absorption is strong, the index is uncertain too, even at long wavelengths. In a magnet one shift for all transitions is crude, and those within an ion's own shell, which colour many such crystals, are missing. r²SCAN misplaces the f levels of Eu, so the transitions from or to them are unreliable.", "The remaining notes are on the crystal's structure and ground state.", "The magnetic order is undecided, since the lowest states are too close to rank with confidence."]}, "run_times": {"this_property": ["HSE06 single point with band energies (12 atoms, 48 k-points, bands at 3 k-points, spin-polarised): 43 s on 16 vCPUs (AMD EPYC 9R45).", "r²SCAN single point with independent-particle optics (12 atoms, 160 k-points, 40-point k-mesh for the optics, 168 bands, k·p interpolation between the k-points, spin-polarised): 3.3 min on 4 vCPUs (Intel Xeon).", "r²SCAN single point with independent-particle optics (12 atoms, 160 k-points, 1 k-point for the optics, 50 empty bands, spin-polarised): 3.3 min on 4 vCPUs (Intel Xeon).", "Together these used 38 vCPU-minutes."]}}